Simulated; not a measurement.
{"material": "amorphous Ti₀.₇Ta₀.₃O₂.₁₅ on GaN", "family": "amorphous insulators on GaN and silicon carbide", "design": {"channel": "GaN", "host": "Ti", "guest": "Ta", "share": 0.3, "nitrogen": 0}, "what": "one cell of amorphous Ti₀.₇Ta₀.₃O₂.₁₅", "formula": "Ta10Ti23O71", "method": "Quenched from the melt with the learned potential PET-MAD, which also gave the vibrations, and relaxed with its cell in r²SCAN (our DFT code). The gap with vibrations is from one snapshot, so its difference from the gap at rest is noisy. A gap is at Γ. It passes over one filled level for every 20 anions, and up to as many empty ones that are spread over fewer than ten atoms. The number of empty levels that are passed over is 3 in r²SCAN, 3 in HSE06, and in dielectric-dependent PBE0 3 at rest and 2 in the snapshot. So those four gaps may not all end on the same level. With 2 empty levels passed over in each, and the same filled ones, the gaps would be 3.59, 4.81, 5.25 and 4.88 eV. Our DFT code is version 0.2.0, and VASP is version 6.6.1, in our patched build r10. PET-MAD gives forces in two ways, as the gradient of its energy and by a quicker direct prediction, which needn't agree with it. This cell was quenched with the gradient, and the glasses in the method's own check against measurements with the direct forces. The optical permittivity is from r²SCAN in VASP.", "check_against_measurements": {"summary": "Barriers for holes were compared with 18 photoemission values from three groups, mostly of simple oxides on GaN. A change of insulator within one group's values was 0.63 eV off, against 1.03 eV for predicting no change, but among the metal oxides alone it was hardly better than predicting no change. Barriers for electrons failed the same check (1.6 eV off, no better than no change), and oxynitrides, the interface's own dipole and the other properties are unchecked.", "properties": {"barrier for holes": {"bar": "missed, with an error in a change of 0.63 eV, where 0.5 was allowed and predicting no change gives 1.03", "least_change_taken_as_resolved": "0.65 eV"}}, "failed": {"barrier for electrons": "an error in a change of 1.63 eV, against a bar of 0.50 and 1.60 for predicting no change"}}, "known_limit": "Against 12 measured cases on GaN and SiC, ten of this method's conduction edges were within about 0.8 eV, as often high as low. MgO's was about 3 eV too low, and that of an oxide of Al and Ti 1.5 eV too high. So a change in the barrier for electrons between insulators was no better than predicting none.", "caveats": ["By our own rule, a cell is partly crystallised if its cations' strongest Bragg peak is over half a perfect crystal's. Glassy ones have 0.15 to 0.4 of it, and some lie between.", "The hybrid's gaps of these glasses can miss those of real films by about 2 eV either way. Silica's is 9.9 eV against a measured 8.9 (Afanas'ev and Stesmans, 2000), and MgO's barriers on GaN are 2.3 eV for holes and 0.1 for electrons, against a measured 1.2 and 2.8 (Supardan and colleagues, 2019)."], "quench_ps": 14.7, "partly_crystallised": false, "density_g_cm3": 4.774, "optical_permittivity_zz": 4.623, "gap_ev": {"r2scan": 3.606, "hse06": 4.828, "dielectric_dependent_pbe0": 5.264, "dielectric_dependent_pbe0_with_vibrations": 4.88}, "cations": {"Ta": {"anions_around": 5.7, "median_bond_angstrom": 1.961}, "Ti": {"anions_around": 5.304, "median_bond_angstrom": 1.906}}, "largest_force_left_ev_angstrom": 0.206, "structure_from_learned_potential": {"lattice_angstrom": [[11.42, 0.0, 0.0], [0.0, 11.42, 0.0], [0.0, 0.0, 11.42]], "sites_fractional": [["O", 0.5568, 0.4832, 0.2263], ["O", 0.5811, 0.422, 0.7896], ["Ti", 0.2, 0.2748, 0.6561], ["O", 0.5723, 0.8759, 0.9396], ["Ta", 0.2199, 0.0666, 0.3854], ["O", 0.6431, 0.1618, 0.8366], ["O", 0.9844, 0.9623, 0.6369], ["O", 0.1214, 0.8594, 0.0846], ["O", 0.0715, 0.7078, 0.3018], ["O", 0.4766, 0.4038, 0.4633], ["O", 0.3457, 0.9834, 0.4504], ["O", 0.554, 0.3204, 0.0143], ["Ti", 0.5413, 0.3163, 0.17], ["O", 0.4803, 0.2329, 0.6791], ["O", 0.8441, 0.1842, 0.6764], ["Ti", 0.5587, 0.6332, 0.1415], ["Ti", 0.6229, 0.1119, 0.2984], ["O", 0.8248, 0.4168, 0.0875], ["Ti", 0.5188, 0.7871, 0.6689], ["O", 0.7291, 0.5961, 0.5417], ["Ti", 0.0972, 0.5401, 0.2611], ["O", 0.4562, 0.6763, 0.014], ["Ta", 0.8094, 0.1101, 0.8227], ["Ta", 0.3831, 0.5345, 0.5728], ["O", 0.8305, 0.2398, 0.9345], ["Ti", 0.9236, 0.361, 0.9489], ["O", 0.8366, 0.9298, 0.4234], ["O", 0.802, 0.7185, 0.3523], ["O", 0.2918, 0.2048, 0.484], ["O", 0.3979, 0.3329, 0.2347], ["O", 0.2223, 0.4632, 0.2996], ["O", 0.3637, 0.5886, 0.424], ["O", 0.2822, 0.4489, 0.9939], ["Ta", 0.2088, 0.998, 0.0632], ["O", 0.9765, 0.0771, 0.8371], ["O", 0.0119, 0.3841, 0.2351], ["Ti", 0.4268, 0.8147, 0.9378], ["Ta", 0.4457, 0.254, 0.5242], ["O", 0.898, 0.301, 0.4318], ["O", 0.8134, 0.4919, 0.3297], ["O", 0.6847, 0.273, 0.2656], ["Ta", 0.7475, 0.8581, 0.2907], ["Ta", 0.868, 0.6017, 0.4589], ["O", 0.9009, 0.2023, 0.182], ["Ti", 0.0224, 0.7599, 0.1665], ["O", 0.3176, 0.3851, 0.6199], ["O", 0.63, 0.7629, 0.2057], ["Ti", 0.2384, 0.2999, 0.9524], ["O", 0.0955, 0.9711, 0.4244], ["O", 0.9358, 0.5272, 0.9299], ["O", 0.3513, 0.9189, 0.0332], ["O", 0.1204, 0.2099, 0.3246], ["Ti", 0.9406, 0.5389, 0.7572], ["Ti", 0.6709, 0.519, 0.6793], ["O", 0.6083, 0.9449, 0.3596], ["O", 0.7447, 0.0303, 0.2211], ["O", 0.9532, 0.7337, 0.5228], ["O", 0.9375, 0.3739, 0.7763], ["O", 0.1692, 0.3084, 0.8043], ["Ti", 0.3968, 0.4827, 0.2984], ["O", 0.5184, 0.5938, 0.6459], ["O", 0.5381, 0.9451, 0.6327], ["O", 0.2582, 0.703, 0.9254], ["Ti", 0.0704, 0.2216, 0.1581], ["Ti", 0.8248, 0.6127, 0.0143], ["O", 0.073, 0.3129, 0.5694], ["O", 0.0608, 0.3169, 0.0177], ["O", 0.1436, 0.6138, 0.1165], ["O", 0.3997, 0.7949, 0.7765], ["O", 0.8186, 0.7552, 0.9459], ["Ti", 0.206, 0.7099, 0.7722], ["O", 0.3731, 0.2444, 0.8913], ["Ta", 0.1003, 0.0085, 0.7546], ["Ta", 0.832, 0.3592, 0.2386], ["O", 0.2502, 0.0258, 0.234], ["Ti", 0.0455, 0.3417, 0.4091], ["O", 0.7293, 0.3786, 0.6171], ["Ti", 0.4959, 0.9341, 0.4816], ["O", 0.6689, 0.5867, 0.0427], ["O", 0.6516, 0.7553, 0.7502], ["O", 0.2201, 0.1865, 0.0771], ["Ti", 0.9683, 0.8917, 0.4994], ["O", 0.8074, 0.0145, 0.9861], ["O", 0.916, 0.642, 0.1392], ["Ti", 0.2881, 0.5983, 0.0459], ["O", 0.5219, 0.1449, 0.1939], ["O", 0.163, 0.8557, 0.7379], ["O", 0.3799, 0.5994, 0.1882], ["O", 0.4821, 0.7815, 0.5081], ["O", 0.7646, 0.9601, 0.771], ["O", 0.542, 0.1467, 0.4448], ["O", 0.1875, 0.0259, 0.9019], ["Ta", 0.5329, 0.2794, 0.8481], ["O", 0.8919, 0.8764, 0.1867], ["O", 0.0242, 0.5095, 0.4112], ["Ti", 0.7118, 0.8456, 0.8669], ["O", 0.9232, 0.5006, 0.6], ["O", 0.7819, 0.5713, 0.776], ["O", 0.0684, 0.6343, 0.7688], ["Ti", 0.8762, 0.3279, 0.6161], ["O", 0.2757, 0.6245, 0.6527], ["O", 0.188, 0.1122, 0.665], ["Ti", 0.8745, 0.0372, 0.1203], ["O", 0.0416, 0.0658, 0.111]]}, "structure_after_r2scan": {"lattice_angstrom": [[11.225, -0.52, -0.253], [-0.52, 10.924, -0.283], [-0.253, -0.283, 11.515]], "sites_fractional": [["O", 0.565, 0.4764, 0.2091], ["O", 0.5871, 0.4269, 0.8002], ["Ti", 0.2393, 0.279, 0.6927], ["O", 0.5804, 0.889, 0.949], ["Ta", 0.2468, 0.0739, 0.3943], ["O", 0.6155, 0.1455, 0.8268], ["O", 0.9844, 0.9833, 0.642], ["O", 0.1244, 0.8631, 0.0925], ["O", 0.0635, 0.681, 0.3171], ["O", 0.4492, 0.4452, 0.4546], ["O", 0.3636, 0.9703, 0.4486], ["O", 0.5257, 0.3006, 0.0065], ["Ti", 0.5485, 0.3023, 0.1655], ["O", 0.4624, 0.2514, 0.6662], ["O", 0.7791, 0.17, 0.6508], ["Ti", 0.5664, 0.6208, 0.1162], ["Ti", 0.6231, 0.103, 0.2933], ["O", 0.8131, 0.4294, 0.1032], ["Ti", 0.5052, 0.7781, 0.681], ["O", 0.6925, 0.6193, 0.5749], ["Ti", 0.1517, 0.5423, 0.3117], ["O", 0.4562, 0.6812, 0.0042], ["Ta", 0.7811, 0.1123, 0.7987], ["Ta", 0.3355, 0.5651, 0.5475], ["O", 0.8208, 0.252, 0.9148], ["Ti", 0.9684, 0.3118, 0.8865], ["O", 0.8508, 0.9446, 0.4209], ["O", 0.7457, 0.7212, 0.3739], ["O", 0.3331, 0.213, 0.4747], ["O", 0.4251, 0.3036, 0.2586], ["O", 0.2387, 0.4178, 0.2363], ["O", 0.3079, 0.5945, 0.3794], ["O", 0.2888, 0.4449, 0.9899], ["Ta", 0.2138, 0.0143, 0.0787], ["O", 0.9622, 0.1274, 0.8217], ["O", 0.0245, 0.3984, 0.2694], ["Ti", 0.4276, 0.8297, 0.9413], ["Ta", 0.4971, 0.2893, 0.5154], ["O", 0.8939, 0.2877, 0.4494], ["O", 0.8291, 0.4995, 0.3522], ["O", 0.6916, 0.2724, 0.2616], ["Ta", 0.7535, 0.8621, 0.2857], ["Ta", 0.8219, 0.618, 0.4772], ["O", 0.9125, 0.2126, 0.1834], ["Ti", 0.048, 0.7309, 0.1683], ["O", 0.2954, 0.4268, 0.6374], ["O", 0.6503, 0.7619, 0.171], ["Ti", 0.231, 0.2831, 0.9616], ["O", 0.1161, 0.9718, 0.4388], ["O", 0.9488, 0.482, 0.912], ["O", 0.3494, 0.944, 0.0198], ["O", 0.1299, 0.2041, 0.3396], ["Ti", 0.9344, 0.5222, 0.7481], ["Ti", 0.6381, 0.5678, 0.7155], ["O", 0.6052, 0.9312, 0.3533], ["O", 0.7503, 0.0332, 0.2203], ["O", 0.9449, 0.7398, 0.525], ["O", 0.9254, 0.3514, 0.7243], ["O", 0.1382, 0.3024, 0.8137], ["Ti", 0.3972, 0.467, 0.2855], ["O", 0.4736, 0.5943, 0.6632], ["O", 0.5563, 0.9259, 0.6193], ["O", 0.2552, 0.7021, 0.9229], ["Ti", 0.0938, 0.2552, 0.1789], ["Ti", 0.8227, 0.5768, 0.9829], ["O", 0.111, 0.2634, 0.579], ["O", 0.0713, 0.3082, 0.0235], ["O", 0.1646, 0.6198, 0.139], ["O", 0.389, 0.8185, 0.7794], ["O", 0.8242, 0.7434, 0.9422], ["Ti", 0.2015, 0.7295, 0.7742], ["O", 0.3464, 0.2586, 0.8454], ["Ta", 0.0972, 0.0357, 0.7699], ["Ta", 0.845, 0.3672, 0.2388], ["O", 0.2728, 0.0325, 0.2407], ["Ti", 0.0628, 0.3156, 0.4453], ["O", 0.6619, 0.367, 0.5703], ["Ti", 0.4973, 0.8968, 0.4726], ["O", 0.663, 0.5656, 0.0083], ["O", 0.6283, 0.7287, 0.7781], ["O", 0.2459, 0.2098, 0.1041], ["Ti", 0.9771, 0.9066, 0.503], ["O", 0.8161, 0.003, 0.9873], ["O", 0.922, 0.6424, 0.1056], ["Ti", 0.2943, 0.5996, 0.0464], ["O", 0.5247, 0.1199, 0.1803], ["O", 0.133, 0.8726, 0.7874], ["O", 0.4014, 0.5984, 0.1793], ["O", 0.454, 0.7405, 0.5139], ["O", 0.7659, 0.9405, 0.7724], ["O", 0.5668, 0.1633, 0.4369], ["O", 0.1743, 0.0829, 0.9265], ["Ta", 0.5192, 0.2769, 0.8404], ["O", 0.8975, 0.8786, 0.1954], ["O", 0.1405, 0.4735, 0.4614], ["Ti", 0.7313, 0.8571, 0.9027], ["O", 0.8844, 0.4986, 0.5854], ["O", 0.7886, 0.5668, 0.794], ["O", 0.0719, 0.6202, 0.7563], ["Ti", 0.8165, 0.3214, 0.5836], ["O", 0.2507, 0.6784, 0.6248], ["O", 0.2194, 0.1015, 0.6856], ["Ti", 0.8885, 0.0364, 0.1286], ["O", 0.0561, 0.0798, 0.1295]]}, "run_times": ["r²SCAN and HSE06 on the channel's crystal in our DFT code (4 atoms): 11 s on 16 vCPUs (Intel Xeon).", "melt and quench of the insulator on the channel with PET-MAD, 10 runs (284 atoms): 554 to 1,378 s each on 16 vCPUs (AMD EPYC, Intel Xeon).", "r²SCAN relaxation of the stack in our DFT code, 10 runs (374 atoms): 378 to 1,864 s each on 16 vCPUs (Intel Xeon).", "melt, quench and vibrations of the glass with PET-MAD, on its energy's gradient, 6 runs (104 atoms): 3,385 to 3,578 s each on 4 vCPUs (AMD EPYC).", "r²SCAN relaxation of the glass in our DFT code, 6 runs (104 atoms): 181 to 881 s each on 16 vCPUs (AMD EPYC, Intel Xeon).", "levels of the glass in our DFT code, once with HSE06 and twice with dielectric-dependent PBE0, 6 runs (104 atoms): 277 to 481 s each on 16 vCPUs (AMD EPYC, Intel Xeon)."]}